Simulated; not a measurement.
{"property": "migration barrier of a dopant or an impurity", "host": "HfO2", "host_structure": "polar orthorhombic", "guest": "In", "defect": "interstitial In", "charge": 3, "unpaired_electrons": 0, "choice_of_charge": "A rough first look in r²SCAN tried the charges +3 and +1. This one was taken as the lowest of those over part of the gap. It needn't be the stable one at a given Fermi level.", "definition": "The highest point of the lowest path that was found on which the guest can travel without end in at least one direction, counted from the defect's lowest form (a form is a relaxed local minimum), at a fixed charge and spin. As for diffusion in equilibrium, the path needn't pass through that form, though a guest that starts there has to get out of it first. The guest may take a host atom's site while that atom stays beside it (within 3.3 Å for the lowest form, unless the path has a lower one, and about 4.7 Å on the way, or 0.3 Å more in the larger cell). It leaves out the energy to form the defect, and any trapping at others.", "method": "Plane-wave PAW DFT in our DFT code, on the host's r²SCAN lattice, with the supercell fixed and all atoms free. Forms were relaxed from many starts and joined by climbing-image elastic bands, in r²SCAN at 420 eV, in 96 sites with one mean-value k-point. The search then went on from its low forms and hops in 288 sites with the Γ point. In all it took 138 relaxations and 108 bands in r²SCAN. r²SCAN's barrier is from single points on the deciding structures, at 520 eV with one mean-value k-point. HSE06's adds to each of those the change from r²SCAN to HSE06 in the 96-site cell, where both relaxed the forms and the bands. HSE06 had no search of its own. The barrier has no spin polarisation. Single points at 420 eV, with the searches' k-points, then tested the lowest form and the highest saddle against r²SCAN's triplet and, if that lay under 2.5 eV above, against a start with opposite spins. Warnings about magnetism can come from those. A charged cell has a uniform background, and no correction, which would nearly cancel in a barrier. There is no zero-point, thermal, spin–orbit or added dispersion term.", "known_errors": "Against measured barriers of interstitials, r²SCAN missed 13 in covalent semiconductors, mostly silicon, by 0.11 eV on average (at worst 0.75 too low); 5 of H, Li and He in TiO₂, SnO₂ and In₂O₃ by 0.42 eV on average (at worst 1.15 too low); and 10 loosely measured ones, most in nitrides, by 0.43 eV on average (at worst 1.15 too low). HSE06 did about as well. None was of a halogen or in HfO₂, ZrO₂ or Al₂O₃, and a measured barrier can include trapping or be along a harder direction. The search can miss a lower form or path. A second one, with other random starts and twice the effort, moved 3 of 97 barriers by over 0.1 eV. VASP, on the same structures, came within 0.02 eV of 18 r²SCAN barriers of closed-shell defects in hosts with a gap, on average, and 0.11 at worst.", "doubts": ["Some of these results are doubtful; see the notes after them."], "migration_barrier_eV": {"r2SCAN": 2.17, "HSE06": 2.29}, "r2SCAN_barrier_is_for_travel": "along [0 0 1]", "directions": {"about": "These are r²SCAN's as relaxed, and those by extent count from form A. Directions and planes are in the conventional cell, and stand for their equivalents, which together may span more dimensions than one path does. All but the lowest had a lighter search, and so are upper bounds.", "r2SCAN_barriers_by_extent_of_travel_eV": {"along [0 0 1]": 2.18, "within the (0 1 0) plane": 2.42, "in all three dimensions": 2.8}}, "path": {"about": "Structures and energies here are r²SCAN's as relaxed, before the final single points, and energies count from form A. A letter stands for all of a form's copies by symmetry, and a hop may be taken either way. Up to five of the lowest forms are listed, with those on the path. Other atoms than those named may lie well off their sites.", "forms": {"A": {"r2SCAN_energy_eV": 0.0, "is": "In between the sites. Nearest to the guest are 6 O at 2.00 to 2.16 Å."}, "B": {"r2SCAN_energy_eV": 0.56, "is": "In 0.7 Å from a site of Hf, with a displaced Hf atom 2.7 Å from it. Nearest to the guest are 6 O at 2.01 to 2.37 Å."}, "C": {"r2SCAN_energy_eV": 0.65, "is": "In 0.6 Å from a site of Hf, with a displaced Hf atom 2.8 Å from it. Nearest to the guest are 5 O at 2.03 to 2.20 Å and 1 O at 2.43 Å."}, "D": {"r2SCAN_energy_eV": 0.83, "is": "In 0.5 Å from a site of Hf, with a displaced Hf atom 2.8 Å from it. Nearest to the guest are 4 O at 1.98 to 2.19 Å."}}, "hops": [{"hop": 1, "between": ["A", "A"], "largest_moves": "In by 3.0 Å", "r2SCAN_energies_along_it_eV": [0.0, 0.09, 0.57, 1.36, 2.01, 2.18, 1.81, 0.71, 0.24, 0.0], "is_the_highest": true}], "a_sequence_of_hops_that_repeats": [1], "at_the_highest_saddle": "Nearest to the guest are 6 O at 1.97 to 2.43 Å."}, "r2SCAN_as_relaxed_by_sites_in_the_supercell_eV": {"96": 1.65, "288": 2.18, "96, for the larger cell's form and saddle": 1.65}, "structures": {"about": "The cells are the host's r²SCAN ones. The atoms are those within 4.5 Å of the guest, in Å from it, as r²SCAN relaxed them. The saddle needn't lie beside the lowest form.", "space_group": "Pca2_1 (29)", "conventional_cell_ang": [[5.246, 0.0, 0.0], [0.0, 5.03, 0.0], [0.0, 0.0, 5.059]], "supercell_ang": [[10.493, 0.0, 10.118], [10.493, 0.0, -10.118], [0.0, 15.091, -10.118]], "lowest_form": ["In 0.00 0.00 0.00", "O 1.33 1.02 -1.10", "O -1.27 -1.38 0.85", "O -0.51 -1.30 -1.58", "O -0.13 1.44 1.53", "O 1.41 -1.33 0.95", "O -1.42 1.39 -0.86", "Hf -2.73 -0.19 -0.18", "Hf 0.80 -0.04 2.69", "Hf 0.41 2.77 -0.30", "Hf 0.32 -2.82 -0.18", "O 2.03 -1.44 -1.53", "Hf 0.76 -0.25 -2.94", "O 2.45 0.83 1.62", "Hf 3.09 -0.19 -0.23", "O -2.90 0.82 1.61", "O -0.66 -1.23 3.49", "O -0.20 1.47 -3.49", "Hf -1.96 2.50 2.28", "O -0.25 -3.60 1.60", "O -1.40 -3.61 -1.00", "O -3.37 -1.61 -1.51", "Hf -2.03 -2.60 2.33", "O 1.75 3.50 1.03", "O -0.88 3.84 1.00", "O -3.77 -1.50 1.06", "Hf -1.95 2.46 -2.80", "O -0.73 3.87 -1.55", "Hf -1.91 -2.57 -2.79", "O 3.87 1.49 -0.98", "O 1.95 3.53 -1.52", "O -0.86 -1.19 -4.06", "O 2.01 -1.50 3.56", "O -4.18 0.85 -1.04", "O 2.46 0.80 -3.56", "O -1.28 1.40 3.99"], "highest_saddle": ["In 0.00 0.00 0.00", "O -0.74 1.73 -0.58", "O 0.88 -1.66 0.63", "O -1.92 -0.80 0.36", "O 1.97 1.16 -0.27", "O 0.26 1.08 2.04", "O -0.59 -1.35 -1.93", "Hf 2.13 0.01 1.50", "Hf -1.86 0.33 -1.82", "O 0.01 1.20 -2.83", "Hf -1.19 -2.62 1.09", "O 1.98 -0.82 -2.23", "Hf 1.19 -2.55 -1.53", "Hf 1.04 2.63 -1.53", "Hf -1.20 2.79 1.16", "O -0.59 -1.53 2.87", "O -3.09 1.28 -0.47", "O 3.39 -0.89 0.29", "O -2.49 1.52 2.18", "O 0.60 3.58 0.32", "Hf -1.51 0.16 3.52", "O -0.08 -3.83 -0.24", "Hf 3.70 0.20 -1.52", "O 2.14 -0.84 3.29", "Hf -3.87 0.19 1.04", "O 2.98 1.52 2.40", "O 2.66 1.62 -2.73", "O -3.37 -0.84 -2.40", "Hf 1.45 0.23 -4.04", "O 2.57 -3.48 -0.26", "O -2.69 1.74 -2.94", "O -3.24 -0.81 2.84", "O -0.61 3.65 -2.38", "O -2.74 -3.46 -0.22"]}, "notes_on_the_results": {"doubts": ["r²SCAN's barrier changed by +0.53 eV from the smaller supercell to the larger, so it may not be converged in the cell's size."]}, "warnings_in_any_run_including_those_set_aside": {"cutoff_below_recommended": "The cutoff of 420 eV is below the recommended 500 eV.", "changed_orbitals": "An atom's p, d or f electrons moved to other orbitals or atoms between two SCF runs.", "neb_end_point": "The last end point is at least 0.509 eV higher than another geometry on the same side of the energy maximum, so the barrier from this end point is underestimated.", "lost_moment": "An atom or the cell lost its initial magnetic moment."}, "run_times": ["a first look at one charge, with several r²SCAN relaxations side by side, in our DFT code (97 atoms): 339 s on 16 vCPUs (AMD EPYC).", "a stretch of the search, which is many r²SCAN relaxations and elastic bands, in our DFT code, 7 runs (97 to 289 atoms): 667 to 7,452 s each on 16 vCPUs (AMD EPYC).", "r²SCAN single point, in our DFT code, 2 runs (97 atoms): 32 to 40 s each on 16 vCPUs (AMD EPYC).", "r²SCAN single point, at the higher cutoff and on the finer mesh, in our DFT code, 2 runs (289 atoms): 192 to 214 s each on 16 vCPUs (AMD EPYC).", "relaxations in r²SCAN and then in HSE06, in our DFT code (97 atoms): 150 s on 16 vCPUs (AMD EPYC).", "elastic bands in r²SCAN and then in HSE06, with their ends' relaxations, in our DFT code (97 atoms): 999 s on 16 vCPUs (AMD EPYC).", "HSE06 single point, in our DFT code (97 atoms): 116 s on 16 vCPUs (AMD EPYC).", "r²SCAN single points that test a closed shell against spin-polarised states, in our DFT code, 3 runs (97 to 289 atoms): 94 to 436 s each on 16 vCPUs (AMD EPYC)."]}